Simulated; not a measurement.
{"formula": "Rb2CuVS4", "space_group": "Fddd", "property": "dielectric response", "method": {"name": "r²SCAN perturbation theory for the field, and r²SCAN+rVV10 finite displacements for the vibrations, at 0 K", "program": "dft", "known_error": "In our tests against measurements, in r²SCAN, electronic permittivities under 5, in transition metals' compounds, were typically 10% off (4 crystals), and static ones under 20 were 4% off (85, mostly measured at room temperature)."}, "notes": ["In our tests on crystals that have gaps under 1.5 eV and no Pb or Bi, the electronic permittivity was up to 40% off.", "Our six compounds of Cu had electronic permittivities 15 to 38% too high.", "The indices and the reflectance, at normal incidence, hold well below the gap and above the vibrations, and the polarisability is by Clausius and Mossotti's relation. A single permittivity is a mean over directions, and the single index and the reflectance follow from the mean electronic permittivity. The principal indices are listed lowest first, and the birefringence is their spread.", "Tensors have x along a and y in the plane of a and b, and a Born tensor is that of the atom at its site's listed position, with a row for each direction of the field.", "The listed frequencies are harmonic, at Γ and transverse, with each degenerate set given once. Stability away from Γ wasn't calculated.", "The remaining notes are on the crystal's structure and ground state.", "r²SCAN+rVV10 puts Cu's and Ag's filled d levels too high, so such a compound's gap is typically 0.6 to 1.1 eV too narrow, and can close."], "structure": {"origin_choice": 2, "cell": {"a": 5.405, "b": 13.221, "c": 23.186}, "sites": [["Rb", "16g", 0.125, 0.125, 0.4462], ["Cu", "8a", 0.125, 0.125, 0.125], ["V", "8b", 0.125, 0.125, 0.625], ["S", "32h", 0.1073, 0.2801, 0.9286]], "relaxed_in": "r²SCAN+rVV10", "starting_structure": "a measured one from the Crystallography Open Database"}, "values": {"static_permittivity": 6.95, "electronic_permittivity": 4.53, "ionic_permittivity": 2.41, "refractive_index": 2.13, "principal_refractive_indices": [1.933, 2.011, 2.413], "birefringence": 0.479, "reflectance_below_the_gap": 0.13, "electronic_polarisability_Å3_per_formula_unit": 26.7, "static_permittivity_tensor": [[8.13, 0, 0], [0, 6.77, 0], [0, 0, 5.94]], "electronic_permittivity_tensor": [[5.82, 0, 0], [0, 4.04, 0], [0, 0, 3.74]], "born_charges_e": [{"site": "Rb", "mean": 1.28, "tensor": [[1.15, -0.02, 0], [0.01, 1.39, 0], [0, 0, 1.28]]}, {"site": "Cu", "mean": 0.11, "tensor": [[-0.33, 0, 0], [0, 0.33, 0], [0, 0, 0.34]]}, {"site": "V", "mean": 2.21, "tensor": [[3.61, 0, 0], [0, 1.75, 0], [0, 0, 1.28]]}, {"site": "S", "mean": -1.22, "tensor": [[-1.4, 1.08, -0.94], [0.44, -1.22, 0.73], [-0.3, 0.62, -1.04]]}], "infrared_active_frequencies_cm-1": [59, 64, 84, 87, 93, 95, 115, 124, 184, 185, 204, 246, 249, 296, 468, 470, 475], "permittivity_that_each_adds": [0.05, 0.18, 0.51, 0.03, 0.37, 0.51, 0.14, 0.1, 0.01, 0.01, 0.07, 0.01, 0.01, 0.0, 0.26, 0.1, 0.06], "other_optical_frequencies_cm-1": [25, 35, 55, 65, 65, 77, 78, 89, 92, 98, 99, 118, 120, 185, 185, 186, 193, 207, 247, 249, 286, 287, 298, 414, 416, 475, 478, 488], "highest_polar_longitudinal_frequency_cm-1": 498}, "ground_state": {"method": "r²SCAN+rVV10", "program": "dft", "energy_above_hull_meV_per_atom": 0, "magnetic_order": "none"}, "notes_on_the_results": {"notes": ["Of the 2.41 that the ions add to the mean permittivity, 0.51 comes from the vibration at 95 cm⁻¹ (kinetic energy 64% Rb, 20% Cu and 12% S), 0.51 from that at 84 cm⁻¹ (49% Rb, 36% Cu and 13% S) and 0.37 from that at 93 cm⁻¹ (62% Rb, 16% S and 14% Cu). The lowest vibration that adds 0.1 or more is at 64 cm⁻¹ (87% Rb), and adds 0.18. The polar vibrations' mean frequency, weighted by what each adds and taken over inverse squares, is 100 cm⁻¹. That leaves out those under 64 cm⁻¹, which together add only 0.05.", "The lowest optical vibration's kinetic energy is 48% Rb, 30% S and 12% Cu, and the highest one's 52% S and 47% V.", "The structure's symmetry forbids piezoelectricity."]}, "run_times": {"this_property": ["r²SCAN+rVV10 finite-difference Γ-point phonons with their ground state (16 atoms, 40 k-points): 64 s on 16 vCPUs (AMD EPYC).", "r²SCAN DFPT permittivity and Born charges with their ground state (16 atoms, 40 k-points, further k-points of its own for the field's response): 20 s on 16 vCPUs (AMD EPYC).", "Together these used 22 vCPU-minutes."]}}